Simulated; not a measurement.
{"formula": "Sr3P14", "space_group": "P2_1/c", "property": "vacancy", "of": {"defect": "Sr vacancy", "charge": 0}, "method": {"name": "r²SCAN supercell, relaxed in a fixed cell", "program": "dft", "known_error": "In 25 pure metals the vacancy's energy was 0.3 eV from the measured one on average and up to 1.1 eV off, and five vacancies other than O's in compounds with a gap were 0.2 to 1.1 eV too low; no alloy or metallic compound was checked, and of magnetic compounds only two oxides, whose O vacancies were 0.3 and 0.9 eV too high."}, "notes": ["Only the neutral defect was calculated, though in a crystal with a gap a charged one may cost less.", "An element's sites are numbered in the order in which the structure lists them.", "The remaining notes are on the crystal's structure and ground state.", "The gap in r²SCAN is typically 20 to 30% too narrow, by our tests."], "structure": {"cell": {"a": 6.386, "b": 12.804, "c": 11.782, "beta": 122.72}, "sites": [["Sr", "2a", 0, 0, 0], ["Sr", "4e", 0.1954, 0.1578, 0.3872], ["P", "4e", 0.0273, 0.1472, 0.6461], ["P", "4e", 0.2454, 0.2273, 0.1376], ["P", "4e", 0.2526, 0.0021, 0.684], ["P", "4e", 0.2792, 0.0822, 0.859], ["P", "4e", 0.3796, 0.7079, 0.7287], ["P", "4e", 0.3888, 0.6758, 0.5485], ["P", "4e", 0.4266, 0.5516, 0.8186]], "relaxed_in": "r²SCAN", "starting_structure": "a calculated one from the Materials Project"}, "values": {"formation_energy_with_its_atom_put_in_its_element_eV": null, "element_as": null, "change_of_net_moment_muB": null}, "ground_state": {"method": "r²SCAN", "program": "dft", "energy_above_hull_meV_per_atom": 3, "magnetic_order": "none"}, "notes_on_the_results": {"notes": ["Its energy isn't settled. Of the 41 atoms over 5.1 Å away, it moves 1 by more than the 0.5 Å that is allowed. The largest such move is Sr's 0.56 Å, so the supercell may be too small for it, or the crystal unstable. In a supercell of 68 atoms that repeats every 11.8 Å, the calculation gave 5.25 eV for the vacancy on Sr1, against fcc Sr (space group Fm-3m, ferromagnetic in r²SCAN, unlike the real metal; the moments lower that metal by about 8 meV per Sr atom). A lone vacancy's energy in this crystal may be very different, so nothing here counts as a value. A learned potential (PET-OMat) gave DFT its first guess. Eight further starting structures for DFT had a new bond between two of the vacancy's anions. One of those gave the lowest form."]}, "run_times": {"this_property": ["The learned potential PET-OMat, relaxations of a supercell with a vacancy (67 atoms, 2 defect positions): 55 s on 16 vCPUs (AMD EPYC).", "r²SCAN relaxation in a fixed cell, 21 runs (4 k-points): from 10 s (67 atoms, 6 steps) to 2.4 min (67 atoms, spin-polarised, 11 steps) on 16 vCPUs, summing to 18 min.", "r²SCAN single point, 46 runs: from 7 s (34 atoms, 32 k-points) to 61 s (67 atoms, 4 k-points, spin-polarised) on 16 vCPUs, summing to 23 min.", "r²SCAN single point (34 atoms, 8 k-points): 12 s on 4 vCPUs (AMD EPYC).", "Together these used 11 vCPU-hours.", "Its runs, timed or not, include those on the perfect crystal, but not any shared ones behind its element's energy."]}}